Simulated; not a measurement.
{"formula": "C9H20N2O4", "space_group": "Cmc2_1", "property": "Bader charges", "method": {"name": "r²SCAN+rVV10, with Bader's analysis of the density", "program": "our DFT code", "known_error": "In our tests on over 100 crystals, our DFT code's and VASP's mean charges of an element differed by 0.01 e in the median, and by about 0.3 e at most, in perchlorates, where our DFT code's match a calculation with all the electrons."}, "notes": ["Sites are numbered by element in the order of the structure's list, and are given only where an element's atoms differ by 0.05 e or more.", "A Bader charge is not an oxidation state: in a salt it's usually smaller, and in an alloy it also counts how the atoms share the space.", "Our own script averages the atoms' charges, and gives any maximum of the density on a bond between two like atoms of a non-metal or metalloid to those atoms.", "The remaining notes are on the crystal's structure and ground state.", "In a crystal of molecules, the gap in r²SCAN+rVV10 was typically 35 to 45% narrower than by G₀W₀ in our tests."], "values": {"mean_charges_e": {"C": 0.11, "H": 0.11, "O": -0.74, "N": -0.11}, "charges_of_unlike_sites_e": {"C1": 0.53, "C2": 0.0, "C3": 0.3, "C4": -0.04, "C5": -0.04, "H1": 0.5, "H2": 0.63, "H3": 0.05, "H4": 0.5, "H5": 0.04, "H6": 0.03, "H7": 0.05, "H8": 0.02, "H9": 0.04, "H10": 0.01, "H11": 0.05, "H12": 0.02, "O1": -1.21, "O2": -0.62, "O3": -0.54, "O4": -0.58, "N1": -1.1, "N2": 0.87}, "mean_basin_volumes_Å3": {"C": 8.1, "H": 5.8, "O": 16.3, "N": 7.8}}, "structure": {"cell": {"a": 11.276, "b": 10.3, "c": 9.467}, "sites": [["C", "4a", 0, 0.1532, 0], ["C", "8b", 0.11, 0.124, 0.0879], ["C", "8b", 0.1171, 0.2066, 0.2217], ["C", "8b", 0.1439, 0.3491, 0.1914], ["C", "8b", 0.2094, 0.1535, 0.3243], ["H", "4a", 0, 0.1004, 0.3436], ["H", "4a", 0, 0.129, 0.7911], ["H", "4a", 0, 0.2546, 0.966], ["H", "4a", 0, 0.2582, 0.3836], ["H", "8b", 0.0917, 0.3907, 0.1058], ["H", "8b", 0.1085, 0.0208, 0.1161], ["H", "8b", 0.1291, 0.4084, 0.2852], ["H", "8b", 0.1902, 0.1406, 0.0255], ["H", "8b", 0.1917, 0.0521, 0.3499], ["H", "8b", 0.208, 0.2095, 0.4223], ["H", "8b", 0.2021, 0.3393, 0.7788], ["H", "8b", 0.2374, 0.3567, 0.1626], ["O", "4a", 0, 0.0739, 0.8762], ["O", "4a", 0, 0.1944, 0.6224], ["O", "4a", 0, 0.3728, 0.7455], ["O", "4a", 0, 0.3815, 0.5161], ["N", "4a", 0, 0.1927, 0.2997], ["N", "4a", 0, 0.3177, 0.6295]], "relaxed_in": "r²SCAN+rVV10", "starting_structure": "a measured one from the Crystallography Open Database"}, "ground_state": {"method": "r²SCAN+rVV10", "program": "our DFT code", "energy_above_hull_meV_per_atom": 210, "magnetic_order": "none"}, "notes_on_the_results": {"notes": ["The remaining notes are on the crystal's structure and ground state.", "Its volume ends 7% smaller than in the measured structure from which it began. The calculation leaves out thermal and zero-point expansion."]}, "run_times": {"this_property": ["Our DFT code, r²SCAN+rVV10 single point with Bader charges (70 atoms, 72 k-points): 30 s on 16 vCPUs (Intel Xeon)."]}}